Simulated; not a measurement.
{"formula": "CaZn2", "space_group": "Imma", "property": "relaxed structure and ground state", "method": {"name": "revPBE+D3", "program": "dft", "in_general": "The crystal is relaxed with density functional theory in a plane-wave PAW code, using revPBE+D3, with spin. That is revPBE, a GGA functional, with the D3(BJ) correction for dispersion forces. DFT starts from a learned potential's guess (PET-MAD or PET-OMat) where that lies near the starting structure, and from the starting structure too where the guess goes far. A few collinear magnetic orders are tried wherever a moment survives, and the relaxation keeps the starting symmetry unless such an order lowers it. All this is at 0 K, for perfectly ordered crystals, without zero-point energy, spin–orbit coupling or a Hubbard U."}, "values": {"volume_Å3_per_atom": 19.78, "density_g_per_cm3": 4.78, "formation_energy_eV_per_atom": -0.264, "band_gap_eV": 0.0, "magnetic_order": "none"}, "structure": {"cell": {"a": 4.496, "b": 7.176, "c": 7.357}, "sites": [["Ca", "4e", 0, 0.25, 0.0544], ["Zn", "8h", 0, 0.0624, 0.6633]], "relaxed_in": "revPBE+D3", "starting_structure": "a calculated one from the Materials Project", "before_relaxation": {"space_group": "Imma", "cell": {"a": 4.549, "b": 7.343, "c": 7.431}, "sites": [["Ca", "4e", 0, 0.25, 0.0527], ["Zn", "8h", 0, 0.0642, 0.6635]]}}, "notes_on_the_results": {"notes": ["Relaxed CaZn₂: space group Imma, 6 atoms in the primitive cell, 19.78 Å³ per atom, 4.78 g/cm³", "Neighbours: Ca has 12 Zn at 3.06 to 3.27 Å and 4 Ca (2 at 3.65 and 2 at 3.68 Å). Zn has 4 Zn (1 at 2.56, 2 at 2.58 and 1 at 2.69 Å) and 6 Ca at 3.06 to 3.27 Å.", "Formation energy: −0.264 eV per atom, from fcc Ca (space group Fm-3m) and hcp Zn (space group P6_3/mmc).", "Magnetism: no moments. No lower state came from starting with parallel or opposed spins.", "Band gap (revPBE+D3): none, so it is a metal. The density of states at the Fermi level, averaged over about 0.1 eV, is 0.48 per eV per atom."]}, "run_times": {"this_calculation": ["revPBE+D3 single point, 11 runs: from 4 s (6 atoms, 288 k-points, light settings) to 16 s (12 atoms, 144 k-points, spin-polarised, light settings) on 4 vCPUs, summing to 96 s.", "revPBE+D3 relaxation (6 atoms, 320 k-points, 5 steps): 7 s on 4 vCPUs (AMD EPYC).", "revPBE+D3 relaxation (6 atoms, 768 k-points, 4 steps): 22 s on 16 vCPUs (AMD EPYC).", "revPBE+D3 single point with band energies (6 atoms, 360 k-points, bands at 317 k-points): 12 s on 4 vCPUs (AMD EPYC).", "s-dftd3, D3 dispersion energies at several volumes (6 atoms): 1 s on 4 vCPUs (Intel Xeon).", "Together these used 14 vCPU-minutes."]}}